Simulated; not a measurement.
{"formula": "Ba2Zn6Ga3", "space_group": "P-62m", "property": "plasma frequency and Fermi velocity", "method": {"name": "r²SCAN", "program": "The DFT code and BoltzTraP2 26.3.1", "known_error": "In our tests on 28 metals, its plasma frequencies missed the measured ones by 13% in the median and were mostly too high, most of all in the magnets Fe and FeSn, at 1.7 and 2.6 times the measured."}, "notes": ["BoltzTraP2 interpolated the bands from 80 irreducible k-points. The sums over the Fermi surface are at 300 K, without spin–orbit coupling. The plasma frequency is Drude's, unscreened. All electrons are taken to have one mean free path λ, which isn't calculated. Correlations that make electrons heavier are left out."], "structure": {"cell": {"a": 8.075, "c": 4.272}, "sites": [["Ba", "2c", "1/3", "2/3", 0], ["Zn", "3f", 0.1803, 0, 0], ["Zn", "3g", 0.711, 0, 0.5], ["Ga", "3g", 0.3504, 0, 0.5]], "relaxed_in": "r²SCAN", "starting_structure": "a calculated one from the Alexandria database"}, "values": {"plasma_frequency_eV": 3.5, "rms_fermi_velocity_1e5_m_per_s": 4.73, "resistivity_times_mean_free_path_1e-16_ohm_m2": 20.4, "lowest_plasma_frequency_eV": 2.45, "highest_plasma_frequency_eV": 4.98, "resistivity_times_mean_free_path_along_best_axis_1e-16_ohm_m2": 10.2, "resistivity_times_mean_free_path_along_worst_axis_1e-16_ohm_m2": 40.6}, "ground_state": {"method": "r²SCAN", "program": "dft", "energy_above_hull_meV_per_atom": 102, "magnetic_order": "none"}, "notes_on_the_results": {"notes": ["The plasma frequency is 2.45 eV in the ab plane and 4.98 along c, with a root mean square of 3.50. On their own k-mesh, these sums have 0.46 states per eV and atom at the Fermi level.", "The resistivity times λ is 40.6 × 10⁻¹⁶ Ω m² in the ab plane and 10.2 along c, with a harmonic mean of 20.4."]}, "run_times": {"this_property": ["r²SCAN single point with band energies (11 atoms, 225 k-points, bands at 42 k-points): 32 s on 4 vCPUs (AMD EPYC).", "r²SCAN single point with band energies, 2 runs (11 atoms, 225 k-points): 11 s (bands at 80 k-points) and 22 s (bands at 320 k-points) on 16 vCPUs (AMD EPYC).", "BoltzTraP2, band interpolation and Boltzmann transport, 2 runs (11 atoms, 8 bands): 4 s (42 irreducible k-points) and 5 s (80 irreducible k-points) on 4 vCPUs (AMD EPYC).", "Together these used 12 vCPU-minutes."]}}